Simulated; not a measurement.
{"formula": "CsMgF3", "space_group": "Pm-3m", "property": "Seebeck coefficient against doping and temperature", "of": {"carriers": "electrons"}, "method": {"name": "Boltzmann equation at a constant relaxation time, on r²SCAN's bands with spin–orbit coupling", "program": "The DFT code and BoltzTraP2 26.3.1", "known_error": "In our only tests with gaps over 1 eV in r²SCAN, on three oxides and TiCoSb, whose gaps reach 2.2 eV, it fell short of all 14 measured coefficients, typically by a third."}, "notes": ["BoltzTraP2 interpolated the bands from 83 k-points that symmetry leaves distinct, and misses further points near the edges by about 1 meV.", "Each mass is that of one parabolic band with as many electrons and the same conductivity or Seebeck coefficient.", "While one sign of carrier conducts, the coefficient depends on how the relaxation time changes with energy, and not on its length. The second set of values has scattering in proportion to the density of states, which in doped crystals missed measurements by more, nearly always falling short, and sometimes had the wrong sign.", "The highest power factor is sought among the dopings of 10¹⁷ to 10²¹ per cm³ that give the coefficient the carriers' own sign, and leave the Fermi level within 0.5 eV of the gap.", "Doping only moves the Fermi level in the static crystal's bands, which is crude at 10²¹ per cm³. Phonon drag and polarons are left out, and whether the crystal can be so doped or so heated isn't calculated.", "The remaining notes are on the crystal's structure and ground state.", "A real form can lie above another if it is made at high pressure or temperature. DFT can also misrank two forms, as r²SCAN puts rutile above anatase, and hcp Co above bcc.", "The gap of a halide in r²SCAN is typically 25 to 35% too narrow, by our tests."], "caution": "Some of these results are doubtful; see the notes after them.", "values": {"net_doping_per_cm3": [1e+18, 1e+19, 1e+20, 1e+21], "seebeck_coefficient_microvolt_per_K": {"300 K": [-390, -201, -62, null], "600 K": [-480, -285, -114, null], "900 K": [-533, -337, -155, null]}, "seebeck_coefficient_with_scattering_by_density_of_states_microvolt_per_K": {"300 K": [-341, -159, -40, null], "600 K": [-432, -239, -80, null], "900 K": [-484, -288, -114, null]}, "conductivity_over_relaxation_time_1e18_per_ohm_m_s": {"300 K": [0.062, 0.62, 5.9, null], "600 K": [0.061, 0.6, 5.9, null], "900 K": [0.059, 0.59, 5.7, null]}, "fermi_level_above_the_conduction_band_bottom_eV": {"300 K": [-0.05, 0.02, 0.17, null], "600 K": [-0.16, -0.03, 0.15, null], "900 K": [-0.29, -0.1, 0.13, null]}, "conductivity_mass_in_electron_masses": {"300 K": [0.45, 0.46, 0.47, null], "600 K": [0.47, 0.47, 0.48, null], "900 K": [0.48, 0.48, 0.49, null]}, "seebeck_mass_in_electron_masses": {"300 K": [0.45, 0.45, 0.45, null], "600 K": [0.45, 0.45, 0.46, null], "900 K": [0.45, 0.46, 0.46, null]}, "highest_power_factor_over_relaxation_time_1e10_W_per_m_K2_s": {"300 K": 2.8, "600 K": 7.7, "900 K": 14}, "doping_at_that_power_factor_per_cm3": {"300 K": 3e+19, "600 K": 8e+19, "900 K": 1e+20}, "seebeck_coefficient_at_that_power_factor_microvolt_per_K": {"300 K": -130, "600 K": -131, "900 K": -134}, "gap_of_these_bands_eV": 7.85}, "structure": {"cell": {"a": 4.193}, "sites": [["Cs", "1a", 0, 0, 0], ["Mg", "1b", 0.5, 0.5, 0.5], ["F", "3c", 0, 0.5, 0.5]], "relaxed_in": "r²SCAN", "starting_structure": "a calculated one from the Materials Project"}, "ground_state": {"method": "r²SCAN", "program": "dft", "energy_above_hull_meV_per_atom": 48, "magnetic_order": "none"}, "notes_on_the_results": {"notes": ["The bands have a gap of 7.85 eV, against a gap of 8.00 eV without spin–orbit coupling.", "Within 0.3 eV of their bottom, the conduction bands have minima at Γ (one valley).", "A null Seebeck coefficient at one doping is where the Fermi level would lie over 0.5 eV beyond the gap, which wasn't calculated.", "The remaining notes are on the crystal's structure and ground state.", "Another structure of this formula, one from Alexandria in space group R-3m, lies 47 meV per atom below the crystal."]}, "run_times": {"this_property": ["r²SCAN+SOC single point with band energies, 3 runs (5 atoms, 128 k-points): from 7 s (bands at 8 k-points) to 12 s (bands at 71 k-points) on 4 vCPUs (Intel Xeon), summing to 28 s.", "BoltzTraP2, band interpolation and Boltzmann transport (5 atoms, 7 bands, 83 irreducible k-points): 6 s on 4 vCPUs (AMD EPYC).", "BoltzTraP2, band interpolation and search for valleys (5 atoms, 7 bands, 83 irreducible k-points): 2 s on 4 vCPUs (AMD EPYC).", "Together these used 2.4 vCPU-minutes."]}}